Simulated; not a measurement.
{"formula": "Y3RuPt2", "space_group": "Cmmm", "property": "plasma frequency and Fermi velocity", "method": {"name": "r²SCAN", "program": "The DFT code and BoltzTraP2 26.3.1", "known_error": "In our tests on 28 metals, its plasma frequencies missed the measured ones by 13% in the median and were mostly too high, most of all in the magnets Fe and FeSn, at 1.7 and 2.6 times the measured."}, "notes": ["BoltzTraP2 interpolated the bands from 980 irreducible k-points. The sums over the Fermi surface are at 300 K, without spin–orbit coupling. The plasma frequency is Drude's, unscreened. All electrons are taken to have one mean free path λ, which isn't calculated. Correlations that make electrons heavier are left out."], "structure": {"cell": {"a": 4.863, "b": 14.572, "c": 6.959}, "sites": [["Y", "4k", 0, 0, 0.2479], ["Y", "8n", 0, 0.3317, 0.2458], ["Ru", "4i", 0, 0.1671, 0], ["Pt", "2b", 0.5, 0, 0], ["Pt", "2c", 0.5, 0, 0.5], ["Pt", "4j", 0, 0.1655, 0.5]], "relaxed_in": "r²SCAN", "starting_structure": "a calculated one from the Alexandria database"}, "values": {"plasma_frequency_eV": 4.58, "rms_fermi_velocity_1e5_m_per_s": 5.97, "resistivity_times_mean_free_path_1e-16_ohm_m2": 15.1, "lowest_plasma_frequency_eV": 4.14, "highest_plasma_frequency_eV": 5.21, "resistivity_times_mean_free_path_along_best_axis_1e-16_ohm_m2": 11.0, "resistivity_times_mean_free_path_along_worst_axis_1e-16_ohm_m2": 19.6}, "ground_state": {"method": "r²SCAN", "program": "dft", "energy_above_hull_meV_per_atom": 37, "magnetic_order": "none"}, "notes_on_the_results": {"notes": ["The plasma frequency is 5.21 eV along c, 4.31 along a and 4.14 along b, with a root mean square of 4.58. On their own k-mesh, these sums have 0.46 states per eV and atom at the Fermi level.", "The resistivity times λ is 11.0 × 10⁻¹⁶ Ω m² along c, 17.7 along a and 19.6 along b, with a harmonic mean of 15.1."]}, "run_times": {"this_property": ["r²SCAN single point with band energies, 8 runs (12 atoms, 192 k-points): from 14 s (bands at 168 k-points) to 43 s (bands at 490 k-points) on 16 vCPUs (Intel Xeon), summing to 3.8 min.", "BoltzTraP2, band interpolation and Boltzmann transport, 4 runs (12 atoms): from 4 s (7 bands, 70 irreducible k-points) to 10 s (8 bands, 980 irreducible k-points) on 4 vCPUs (AMD EPYC), summing to 25 s.", "Together these used 63 vCPU-minutes."]}}